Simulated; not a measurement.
{"fragment": "H", "formula": "H", "covered_by": "CH*, 8 in the cell, or 7.8 a nm²", "face": "Ir(111)", "about": "Part of a network of reactions for the thermal atomic layer deposition of Ir on itself. The slab was cut from the crystal at rev-vdW-DF2's lattice (a = 3.859 Å), and is 11.1 Å thick, with its lowest 67% of atoms held. In rev-vdW-DF2's tests of this slab with Cl, CO and an adatom, a finer k-mesh than the energies' moved an energy of adsorption by up to 0.02 eV (1.0%), a wider cell (where the site was the same) by 0.05 eV (2.3%), and more held layers by 0.06 eV (2.9%), where the percentages are of those energies' mean size.", "method": "Plane-wave PAW DFT in our DFT code. rev-vdW-DF2 made the structures and vibrations, from starts that learned potentials proposed, and r²SCAN+rVV10, optB88-vdW and RPBE are single points on those structures. optB88-vdW is close kin to rev-vdW-DF2, so their agreement shows little. RPBE has no dispersion, so it binds large fragments too weakly, to the slab and to each other. A star marks what is adsorbed. Energies are electronic, with no zero-point energy unless they say so. PET-MAD ran with D3 dispersion. The slab is Ir96, with its lowest 64 atoms held, in a cell of 1.03 nm² by 27.5 Å, with a dipole correction. Its k-mesh is 2×2 shifted for structures and 3×3 shifted for energies, which are extrapolated from a Gaussian smearing of 0.2 eV. Each energy had a search for lower electronic states. rev-vdW-DF2's also tested for a magnet, and the other methods have spin only where it found one. In a bond or a structure the slab's atoms are marked (s) and the layer's (l), and z is from the slab's highest atom under the layer alone. Atoms count as bonded within 1.22 times the sum of their covalent radii plus 0.1 Å, and hollows of different stacking aren't told apart. Wavenumbers are with the slab held still, so by the reduced mass the stretch of a bond to one of its atoms is too low, by up to about half where that atom is much the lighter. The layer is held still too, so the stretch of a heavy atom's bond to one of its light atoms can be several times too low. The layer's copies are spectators, and whatever the equation names is added to them. Every structure has that same count, which stay whole on the slab but are arranged anew, and its energy is taken against the layer alone, as its own search arranged it, which needn't be the lowest way. What is added can squeeze the spectators into the rest of a small cell, which can cost more than on a wide face at this coverage. Only a metal atom that is added, bare or in a complex, may bond to spectators, and not if one of its ligands is their like. Any other bond to one counts as another species, and so as another step. Whether such a layer would form, or last at a process's temperature, isn't tested here.", "the_layer_alone_in_rev-vdW-DF2": {"copies_by_their_bonds": {"C to 3 Ir": 8}}, "known_errors": ["Against 9 binding energies of H, O and small molecules on Ru, Rh and Ir, derived from measurements, the mean absolute error was 0.33 eV (29% of the mean size) in rev-vdW-DF2, 0.49 (43%) in r²SCAN+rVV10, 0.33 (29%) in optB88-vdW and 0.29 (25%) in RPBE. In rev-vdW-DF2, all of them were too strong. RPBE's error is mostly that of NH₃ and two alkanes, which it binds too weakly or not at all. In rev-vdW-DF2, 7 differences between them of over 0.2 eV (0.61 on average) were 25% off, and 100% had the right sign. So rev-vdW-DF2 missed our pass mark (0.2 eV and 25%, with differences under 50% off and 85% right in sign). Trends between faces are barely tested. No measured case had a halogen, a precursor or a large ligand, or was on Mo or a compound.", "That check is of clean faces. Among spectators only two values were checked, water's binding among O on Ru and CO's barrier to burning among O on Rh (with 0.44 of a layer, against the measured 0.5), and the mean absolute error was 0.18 eV (20% of the mean size) in rev-vdW-DF2, 0.33 (37%) in r²SCAN+rVV10, 0.18 (21%) in optB88-vdW and 0.27 (30%) in RPBE. These are too few for a pass.", "A lower arrangement may exist. A fragment that is no step's reactant has seldom had such a start.", "Of 161 random states and tops on covered faces, a search twice as long from another seed found one lower by over 0.1 eV for 29 (18%), by 1.12 eV at most, and only a higher one for 25. It found one for 1 of the 2 that had none.", "In 14 random cases with no spin in the narrower cells, VASP's r²SCAN+rVV10 gave the saddles' heights over their two ends within 0.008 eV of this program's on average (1.0% of their mean size), and 0.04 eV at worst."], "search": "The learned potential PET-MAD relaxed 56 starts, and then 32 changes to the lowest. Some were set aside, as two spectators came within bonding distance (1 start). Another learned potential relaxed the lowest again. DFT relaxed 5 of the proposed structures.", "reaction": "0.5 H2(g) → H*", "its_energy_eV": {"covered": {"rev-vdW-DF2": -0.34, "r²SCAN+rVV10": -0.46, "optB88-vdW": -0.31, "RPBE": -0.18, "range": "0.28 eV, 87% of their mean size (0.15 eV without RPBE)", "signs": "agree"}, "clean": {"rev-vdW-DF2": -0.5, "r²SCAN+rVV10": -0.62, "optB88-vdW": -0.47, "RPBE": -0.37}}, "rise_from_the_clean_face_eV": {"rev-vdW-DF2": 0.16, "r²SCAN+rVV10": 0.16, "optB88-vdW": 0.16, "RPBE": 0.2, "range": "0.04 eV, 24% of their mean size (0.00 eV without RPBE)", "signs": "agree"}, "in_rev-vdW-DF2": {"bonded": "H to 1 Ir", "bonded_on_the_clean_face": "H to 1 Ir", "bonds_to_the_slab_Å": {"H1–Ir(s)": [1.6]}, "bader_charge_e": -0.08, "work_function_eV": {"the_layer_alone": 4.19, "with_it": 4.18}, "wavenumbers_cm-1": "487 514 2091", "to_the_nearest_spectators_Å": ["H1–C(l) 3.20", "H1–C(l) 3.20", "H1–C(l) 3.96"], "structure_Å": "H1 0.00 0.00 1.42; Ir(s) -0.04 0.01 -0.18; C(l) -2.81 1.51 1.21; C(l) -2.76 -1.58 1.12; C(l) 3.85 -0.87 1.18"}, "run_times": ["a search for a fragment's layers with the learned potential PET-MAD (136 atoms): 1,180 s on 16 vCPUs (AMD EPYC).", "anneals by molecular dynamics, and relaxations with a learned potential, and not DFT (112 atoms): 98 s on one shared H100.", "relaxations with a learned potential, and not DFT, 2 runs (112 to 113 atoms): 1 s each on one shared H100.", "rev-vdW-DF2 relaxation of a slab in our DFT code, 9 runs (112 to 113 atoms): 75 to 353 s each on 16 vCPUs (AMD EPYC, Intel Xeon).", "rev-vdW-DF2 single point on a slab in our DFT code, with a search for lower electronic states, 3 runs (112 to 113 atoms): 88 to 491 s each on 16 vCPUs (AMD EPYC, Intel Xeon).", "a search for a fragment's poses with the learned potential PET-MAD (97 atoms): 74 s on 16 vCPUs (Intel Xeon).", "a search for a fragment's poses among spectators with the learned potential PET-MAD (113 atoms): 251 s on 16 vCPUs (AMD EPYC).", "r²SCAN+rVV10 single point on a slab in our DFT code, with a search for lower electronic states, 2 runs (112 to 113 atoms): 234 to 554 s each on 16 vCPUs (AMD EPYC, Intel Xeon).", "optB88-vdW single point on a slab in our DFT code, with a search for lower electronic states, 2 runs (112 to 113 atoms): 85 to 169 s each on 16 vCPUs (AMD EPYC, Intel Xeon).", "RPBE single point on a slab in our DFT code, with a search for lower electronic states, 2 runs (112 to 113 atoms): 56 to 73 s each on 16 vCPUs (AMD EPYC).", "rev-vdW-DF2 force constants of an adsorbate by finite differences in our DFT code (113 atoms): 217 s on 16 vCPUs (Intel Xeon)."]}